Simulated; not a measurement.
{"formula": "V11Mo", "space_group": "Immm", "property": "relaxed structure and formation energy", "method": {"name": "r²SCAN", "program": "dft", "known_error": "On magnetic metals in our tests, it missed measured formation enthalpies by 0.08 eV per atom and volumes by 2% on average. Its competing phases and elements may have used any of our builds. Put on one zero, their energies agreed within 0.13 meV per atom in nine of ten, but about one magnetic run in fifty ended in another state."}, "notes": ["A learned potential took the relaxation's first steps, and DFT finished it. No distortion of lower symmetry was looked for, except any that an order of spins or orbitals brings, so the crystal may be unstable against one.", "The hull is built from a list of measured and predicted phases of these elements, in the same method. Most of those were relaxed by a learned potential and then loosely by DFT, which in a few left the potential's cell as it was.", "In our tests the cohesive energies of 22 transition metals missed by 0.4 eV per atom on average, and a compound carries its elements' errors in proportion.", "The states at the Fermi level are averaged over about 0.1 eV.", "A label such as V1 counts that element's sites, in the structure's order.", "The formation energy is relative to bcc V and bcc Mo.", "Our list of phases has no other structure of this formula, so none was compared."], "caution": "Some of these results are doubtful; see the notes after them.", "structure": {"cell": {"a": 4.23, "b": 6.016, "c": 12.781}, "sites": [["V", "2a", 0, 0, 0], ["V", "4h", 0, 0.2487, 0.5], ["V", "4i", 0, 0, 0.3282], ["V", "4j", 0.5, 0, 0.1668], ["V", "8l", 0, 0.2505, 0.1665], ["Mo", "2d", 0.5, 0, 0.5]], "relaxed_in": "r²SCAN", "before_relaxation": {"source": "a guess, made by putting other elements into another crystal's structure, and relaxing or resizing it with learned potentials", "space_group": "Immm", "cell": {"a": 4.229, "b": 5.997, "c": 12.721}, "sites": [["V", "2a", 0, 0, 0], ["V", "4h", 0, 0.2523, 0.5], ["V", "4i", 0, 0, 0.3299], ["V", "4j", 0.5, 0, 0.1669], ["V", "8l", 0, 0.2488, 0.1677], ["Mo", "2d", 0.5, 0, 0.5]]}}, "values": {"formation_energy_eV_per_atom": -0.029, "energy_above_hull_meV_per_atom": 14, "cohesive_energy_eV_per_atom": 4.78, "band_gap_eV": 0.0, "states_at_fermi_level_per_eV_per_atom": 1.38, "unenhanced_sommerfeld_coefficient_mJ_per_K2_per_mol_of_atoms": 3.24, "density_g_per_cm3": 6.7, "volume_Å3_per_atom": 13.55, "magnetic_order": "ferrimagnetic", "kind_of_order_is_decided_in_this_method": true, "net_moment_μB_per_formula_unit": 1.03, "dimensions_of_bonding": 3, "is_polar": false, "nearest_neighbours_Å": {"V–V": 2.56, "V–Mo": 2.59}, "neighbours": {"V1": "12 V (4 at 2.60, 4 at 2.61 and 4 at 3.00 Å) and 2 Mo at 3.01 Å", "V2": "2 Mo at 2.59 Å and 12 V (6 at 2.60 to 2.66 and 6 at 2.99 to 3.02 Å)", "V3": "12 V at 2.56 to 3.01 Å and 2 Mo at 3.05 Å", "V4": "14 V (8 at 2.60 to 2.61 and 6 at 2.95 to 3.01 Å)", "V5": "13 V (7 at 2.56 to 2.61 and 6 at 3.00 to 3.01 Å) and 1 Mo at 2.60 Å", "Mo": "14 V (8 at 2.59 to 2.60 and 6 at 3.01 to 3.05 Å)"}, "lowest_mixture_of_other_formulas": [{"formula": "V14Mo", "space_group": "P-1", "share_of_atoms": 0.95, "formation_energy_eV_per_atom": -0.04, "structure_is_from": "our own calculations"}, {"formula": "V3Mo2", "space_group": "R-3m", "share_of_atoms": 0.05, "formation_energy_eV_per_atom": -0.121, "structure_is_by_analogy": true}], "energy_above_that_mixture_meV_per_atom": 14}, "notes_on_the_results": {"notes": ["The relaxed crystal is itself among the listed phases, one built by analogy with a form of V₆W₅Mo.", "DFT often gives a metal weak moments that the real one lacks, so this one's may not be real."]}, "run_times": {"relaxation_and_ground_state": ["The learned potential PET-OMat, first guess at the structure, which DFT may not use (12 atoms): 8 s on 4 vCPUs (Intel Xeon).", "r²SCAN single point (12 atoms, 72 k-points, spin-polarised): 7.1 min on 4 vCPUs (Intel Xeon).", "r²SCAN single point (24 atoms, 96 k-points, spin-polarised, light settings): 6.8 min on 16 vCPUs (Intel Xeon).", "r²SCAN relaxation, 4 runs (12 atoms): from 10 s (240 k-points, 7 steps) to 38 s (243 k-points, spin-polarised, 6 steps) on 16 vCPUs, summing to 99 s.", "r²SCAN single point, 14 runs (12 atoms): from 12 s (192 k-points, light settings) to 76 s (192 k-points, spin-polarised, light settings) on 4 vCPUs (Intel Xeon), summing to 9.3 min.", "r²SCAN single point, 3 runs (12 atoms, spin-polarised): from 11 s (192 k-points, light settings) to 17 s (540 k-points) on 16 vCPUs (AMD EPYC), summing to 44 s.", "r²SCAN single point with band energies (12 atoms, 540 k-points, bands at 210 k-points, spin-polarised): 26 s on 16 vCPUs (AMD EPYC).", "Together these used 3.7 vCPU-hours."]}}